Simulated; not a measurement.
{"formula": "FeS2", "space_group": "Pnnm", "property": "orbital make-up of the electronic states", "method": {"name": "r²SCAN, with Löwdin's projections of the states", "program": "our DFT code", "known_error": "In our tests on 61 crystals, our DFT code and VASP agreed within 0.05 eV on a centre and 1 point on a share nine times in ten, but another choice of orbitals often changes a share by 10 to 60% of itself, and typically moves a centre by 0.1 eV, or by 0.3 for an early metal's d and 0.7 for a metal's p."}, "notes": ["Our DFT code projects the states on free atoms' orbitals, made orthogonal by Löwdin's method, and our own script averages over energy, so counts and shares are approximate.", "A shell's centre is the mean energy of the middle 80% of its filled states, over all its element's atoms, and its marks are the means around their 10% and 90% points. Its count includes its share of the bonds, so a formally empty shell has one too.", "Energies are from the valence-band top, and states are counted down to −12 eV, or −17 for S 3p. A shell may have gaps between its marks, so its centre is a mean and needn't be a level. Weight in a distant band can pull a mark far out, and the centre too.", "The shares of the highest filled and the lowest empty state are means over any states that are degenerate with them. Those within 0.3 eV can differ, since a flatter band nearby can outweigh that state.", "The rest of the states lies in shells that aren't named, such as most elements' outer s, or in no orbital, as between the atoms. Most metals' empty p shells aren't projected on, so their neighbours' counts and shares take in part of that weight.", "The remaining notes are on the crystal's structure and ground state.", "The gap in r²SCAN is typically 20 to 30% too narrow, by our tests."], "values": {"filled_shells": {"Fe 3d": {"electrons_per_atom": 6.9, "centre_eV": -1.48, "lower_mark_eV": -4.6, "upper_mark_eV": -0.4}, "S 3p": {"electrons_per_atom": 4.3, "centre_eV": -4.76, "lower_mark_eV": -8.0, "upper_mark_eV": -2.0}}, "shares_within_0.3_eV_of_the_valence_band_top_percent": {"Fe 3d": 75, "S 3p": 21, "the rest": 4}, "shares_within_0.3_eV_of_the_conduction_band_bottom_percent": {"Fe 3d": 61, "S 3p": 27, "the rest": 13}, "shares_of_the_highest_filled_state_percent": {"Fe 3d": 51, "S 3p": 44, "the rest": 4}, "shares_of_the_lowest_empty_state_percent": {"Fe 3d": 81, "S 3p": 6, "the rest": 13}}, "structure": {"cell": {"a": 4.431, "b": 5.4, "c": 3.379}, "sites": [["Fe", "2a", 0, 0, 0], ["S", "4g", 0.201, 0.3778, 0]], "relaxed_in": "r²SCAN", "starting_structure": "a measured one from the Crystallography Open Database"}, "ground_state": {"method": "r²SCAN", "program": "our DFT code", "energy_above_hull_meV_per_atom": 0, "magnetic_order": "none"}, "run_times": {"this_property": ["Our DFT code, r²SCAN single point with density of states (6 atoms, 240 k-points, 2,080-point k-mesh for the density of states): 17 s on 4 vCPUs (Intel Xeon)."]}}